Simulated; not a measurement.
{"formula": "ZrSi", "space_group": "Pnma", "property": "thermal expansion", "method": {"name": "the quasi-harmonic approximation to first order (Grüneisen's relation), by finite displacements in r²SCAN", "program": "The DFT code for the forces and stresses, with our own scripts for the phonons and their sums", "known_error": "In our test of r²SCAN on 24 metals, mostly elements, the mean coefficient near 300 K was typically 10% from the measured one, and nine in ten were within 27%, while along an axis r²SCAN and PBEsol differed by up to 7 × 10⁻⁶/K in seven metals, and by 17 in a layered one."}, "notes": ["The phonons are frozen waves at 2 special wavevectors, in supercells of up to 32 atoms, with the crystal pulled and pushed by up to 0.8%.", "The modes and the stiffness are kept as at 0 K, so above 300 K a real crystal's coefficient usually rises further than these do.", "The full quasi-harmonic approximation, which lets the crystal soften as it swells and here, as a simplification, takes each frequency as a straight line in the strain, is no surer than the first order.", "In our test, a finer set of wavevectors typically moved the Grüneisen parameter of a group of modes by under 0.1, but by up to 0.4, and its mean frequency by up to 6%.", "The listed modes are at the volume of 0 K, and their Grüneisen parameters are for pressure from all sides. A single mode's is less sure than a group's, above all at a low frequency.", "In a metal the axes are much less sure than their mean.", "Left out are defects, melting and other changes of phase, and any anharmonicity beyond the modes' shift with strain.", "A mean coefficient is over the directions, and at one temperature unless a range is named. The bulk moduli are Reuss's bound. Those at 0 and 300 K are the static lattice's at those temperatures' volumes, so they have only the softening that comes from swelling. The modes are grouped by frequency, and their Grüneisen parameters are weighted by heat capacity. Those, the thermal pressures and any compliances are at the volume of 0 K with zero-point motion, and the mean coefficient is the thermal pressure over three times the modulus there.", "Wavevectors q are in the reciprocal axes of the conventional cell."], "structure": {"cell": {"a": 7.006, "b": 3.794, "c": 5.317}, "sites": [["Zr", "4c", 0.1755, 0.25, 0.125], ["Si", "4c", 0.0428, 0.25, 0.637]], "relaxed_in": "r²SCAN", "starting_structure": "a calculated one from the Materials Project"}, "values": {"mean_linear_expansion_at_300_K_1e-6_per_K": 7.5, "expansion_by_axis_at_300_K_1e-6_per_K": {"a": 7.9, "b": 8.0, "c": 6.5}, "thermal_pressure_by_axis_at_300_K_MPa_per_K": {"a": 3.3, "b": 3.3, "c": 3.2}, "compliances_at_0_K_per_TPa": {"S11": 5.48, "S22": 5.16, "S33": 3.69, "S12": -2.12, "S13": -0.89, "S23": -0.73}, "mean_linear_expansion_by_temperature_1e-6_per_K": {"100 K": 3.5, "200 K": 6.4, "300 K": 7.5, "400 K": 7.9, "500 K": 8.2, "700 K": 8.4, "1000 K": 8.5, "1300 K": 8.6}, "mean_linear_expansion_from_300_to_1000_K_1e-6_per_K": 8.2, "fully_quasi_harmonic_expansion_at_300_K_1e-6_per_K": 7.7, "mean_gruneisen_parameter_at_300_K": 1.58, "mean_frequency_by_half_of_the_modes_cm-1": {"lower": 164, "upper": 337}, "gruneisen_parameter_by_half_of_the_modes": {"lower": 1.6, "upper": 1.6}, "part_of_mean_expansion_by_half_of_the_modes_1e-6_per_K": {"lower": 4.0, "upper": 3.4}, "thermal_pressure_at_300_K_MPa_per_K": 3.3, "zero_point_swelling_percent_of_volume": 0.46, "volume_at_300_K_Å3_per_atom": 17.82, "density_at_300_K_g_per_cm3": 5.56, "static_bulk_modulus_GPa": 148, "bulk_modulus_at_0_K_GPa": 146, "bulk_modulus_at_300_K_GPa": 144, "heat_capacity_at_constant_pressure_at_300_K_J_per_K_mol_atoms": 22.3, "specific_heat_at_300_K_J_per_g_K": 0.374, "electrons_part_of_heat_capacity_J_per_K_mol_atoms": 0.2, "calculated_wavevectors": [{"at": "q = (0, 1/4, 0)", "percent_of_zone": 50.0, "modes_as_cm-1_and_gruneisen_parameter": [[85, 1.5], [104, 1.7], [132, 1.7], [158, 1.5], [162, 1.2], [163, 1.7], [167, 1.4], [169, 1.6], [184, 1.72], [187, 1.62], [191, 1.73], [202, 1.78], [284, 1.73], [297, 1.5], [301, 1.55], [302, 1.4], [317, 1.38], [339, 1.52], [339, 1.3], [347, 1.44], [369, 1.83], [370, 1.84], [396, 1.9], [401, 1.86]]}, {"at": "q = (0, 1/4, 1/2)", "percent_of_zone": 50.0, "modes_as_cm-1_and_gruneisen_parameter": [[140, 1.4], [140, 1.4], [149, 1.4], [149, 1.4], [163, 1.4], [163, 1.4], [180, 1.76], [180, 1.76], [190, 1.78], [190, 1.78], [194, 1.63], [194, 1.63], [277, 1.54], [277, 1.54], [305, 1.52], [305, 1.52], [320, 1.41], [320, 1.41], [343, 1.47], [343, 1.47], [368, 1.81], [368, 1.81], [397, 1.88], [397, 1.88]]}]}, "measured": ["Measured: density 5.65 g/cm³ (FeB type, x-ray).", "Measured: density 5.56 g/cm³ (B27 orthorhombic).", "Measured on ZrSi (phase not stated): linear thermal expansion coefficient 8.3 10⁻⁶/K.", "Measured: volume 17.41 Å³/atom (diffraction)."], "ground_state": {"method": "r²SCAN", "program": "dft", "energy_above_hull_meV_per_atom": 0, "magnetic_order": "none"}, "notes_on_the_results": {"notes": ["The wavevectors were chosen by the learned potentials PET-OMAD and PET-MAD, which give 8.3 and 7.7 × 10⁻⁶/K for the mean coefficient at 300 K, on structures that the potentials relaxed and DFT didn't. In our tests such a set typically missed a denser one's mean coefficient by 1%, and one time in ten by 4%, and an axis by three times as much.", "No mode at these wavevectors has a negative Grüneisen parameter.", "In DFT the crystal has no imaginary mode at the wavevectors that were calculated for these numbers, near the volume that zero-point motion gives it. The electrons are smeared by 0.25 eV, which can hide an instability that comes from states near the Fermi level. The crystal is stable throughout the zone in the learned potentials PET-OMAD, PET-MAD and PET-OMat, on structures that the potentials relaxed and DFT didn't.", "A separate calculation of its harmonic spectrum, by frozen waves, found no imaginary mode at its own wavevectors."]}, "run_times": {"this_property": ["The learned potential PET-OMAD, relaxation, and quasi-harmonic phonons in supercells (8-atom unit cell): 2.8 min on 4 vCPUs (AMD EPYC).", "The learned potential PET-MAD, relaxation, and quasi-harmonic phonons in supercells (8-atom unit cell): 4.0 min on 4 vCPUs (AMD EPYC).", "The learned potential PET-OMat, relaxation, and quasi-harmonic phonons in supercells (8-atom unit cell): 2.9 min on 4 vCPUs (AMD EPYC).", "r²SCAN single point, 24 runs (8 atoms, 630 k-points): 15 to 24 s each on 4 vCPUs (AMD EPYC), summing to 8.2 min.", "r²SCAN single point, 36 runs (32 atoms): from 15 s (48 k-points) to 39 s (56 k-points) on 16 vCPUs (AMD EPYC), summing to 15 min.", "Together these used 5.2 vCPU-hours."]}}